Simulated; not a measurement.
{"formula": "Hf3Zr3FeAl2", "space_group": "P-62m", "property": "magnetic ground state among collinear orders", "method": {"name": "r²SCAN", "program": "dft", "known_error": "On metals of V to Ni other than oxides and halides in our tests, it told rightly whether a magnet has a net moment or is an antiferromagnet in 82 of 96, made strong magnets' net moments 14% too large on average, and gave moments to 13 of 22 that have no magnetic order. Its competing phases and elements may have used any of our builds. Put on one zero, their energies agreed within 0.13 meV per atom in nine of ten, but about one magnetic run in fifty ended in another state."}, "notes": ["The moments are spins alone, and a site's is that within a sphere whose radius is about 0.4 of its atom's shortest bond.", "The values with spin–orbit coupling rest on a further run, with no atom moved and the spins started along c. All the others leave it out.", "r²SCAN puts the magnetic metals Cr, Fe and Co too low in energy beside many of their compounds, so one that has been made can seem unstable, most of all where that element is among its competing phases.", "Plain r²SCAN's moments in the antiferromagnetic metals that we tested were about right where the measured ones are large, but 1 to 2 μB too high where those are about 2 μB or less. Plain r²SCAN also gives moments, small or large, to many metals that have no magnetic order."], "caution": "Some of these results are doubtful; see the notes after them.", "structure": {"cell": {"a": 7.917, "c": 3.288}, "sites": [["Hf", "3f", 0.3944, 0, 0], ["Zr", "3g", 0.7466, 0, 0.5], ["Fe", "1a", 0, 0, 0], ["Al", "2d", "1/3", "2/3", 0.5]], "relaxed_in": "r²SCAN", "starting_structure": "a calculated one from the Open Quantum Materials Database"}, "values": {"magnetic_order": "antiferromagnetic", "kind_of_order_is_decided_in_this_method": true, "net_moment_μB_per_formula_unit": 0.0, "site_moments_μB": {"Zr": [0.12, -0.12], "Fe": [1.44, -1.44]}, "with_spin_orbit": {"sizes_of_spin_moments_μB": {"Fe": 1.43}}, "without_it_on_the_same_k_points": {"sizes_of_spin_moments_μB": {"Fe": 1.44}}, "list_of_orders": [{"order": "the ground state's order (spins opposed in none of the Fe–Fe pairs at 3.28 Å and 2/3 at 7.92 Å)", "energy_meV_per_magnetic_atom": -14.2}, {"order": "parallel spins", "energy_meV_per_magnetic_atom": 0}, {"order": "spins opposed in half of the Fe–Fe pairs at 3.28 Å and 2/3 at 7.92 Å (1.1 μB on Fe)", "energy_meV_per_magnetic_atom": 39}, {"order": "spins opposed in half of the Fe–Fe pairs at 3.28 Å and none at 7.92 Å (1.0 μB on Fe)", "energy_meV_per_magnetic_atom": 43}, {"order": "spins opposed in all of the Fe–Fe pairs at 3.28 Å and 2/3 at 7.92 Å (0.2 μB on Fe)", "energy_meV_per_magnetic_atom": 57}]}, "ground_state": {"method": "r²SCAN", "program": "dft", "energy_above_hull_meV_per_atom": 65}, "notes_on_the_results": {"notes": ["By their coarse meshes of k-points, the list's energies can be several meV off.", "Spins are parallel out to 6.58 Å, and opposed in 2/3 of the Fe–Fe pairs at 7.92 Å and in 2/3 at 8.57 Å. The spins form alternating (100) layers, 6.9 Å apart.", "This is the lowest state found from 11 collinear starts. The list's distances and energies, per Fe, are from rougher runs with fewer k-points, on the structure relaxed from parallel spins. With the two compared states relaxed and with the full k-points, this state lies 12.1 meV per Fe below parallel spins. The list leaves out the state without moments, which lies at +56."]}}